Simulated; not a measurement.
{"formula": "CuCdF4", "space_group": "I4/mcm", "property": "band gap", "method": {"name": "HSE06, without phonons or spin–orbit coupling", "program": "dft", "known_error": "In our tests on 44 magnetic insulators of 3d metals, HSE06 missed the measured gap, mostly an edge of absorption, by 0.7 eV on average, and was usually too wide."}, "notes": ["Whether the gap is direct is judged in the zone of the magnetic cell, which is twice as large as the crystal's primitive cell and folds its bands.", "Excitations within a partly filled d shell can absorb light far below this gap.", "The remaining notes are on the crystal's structure and ground state.", "r²SCAN can choose the wrong magnetic order, or give one to a crystal that really has none."], "values": {"band_gap_eV": 5.46, "gap_type": "indirect", "least_direct_gap_eV": 5.49, "sizes_of_the_largest_moments_within_atomic_spheres_μB": {"Cu": 0.81}}, "structure": {"cell": {"a": 5.333, "c": 10.272}, "sites": [["Cu", "4d", 0, 0.5, 0], ["Cd", "4a", 0, 0, 0.25], ["F", "16l", 0.1815, 0.6815, 0.1277]], "relaxed_in": "r²SCAN", "starting_structure": "a measured one from the Crystallography Open Database"}, "ground_state": {"method": "r²SCAN", "program": "dft", "energy_above_hull_meV_per_atom": 0, "band_gap_eV": 2.26, "magnetic_order": "antiferromagnetic"}, "run_times": {"this_property": ["HSE06 single point with band energies (24 atoms, 32 k-points, bands at 2 k-points, spin-polarised): 36 s on 16 vCPUs (AMD EPYC)."]}}